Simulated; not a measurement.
{"series": "Core levels after adsorption of MoCl5 on the metals, nitrides and oxides that meet in selective deposition", "what_changes": "the surface", "about": "These values are gathered from the members' own records, and the series may have further members that aren't given here. A pair of members is compared in the methods that have both. The methods disagree on it if two put it in opposite orders, each by more than any stated margin, and it's otherwise too close to tell if one is within that margin. Signs are counted likewise. A percentage is null where the mean size is within the margin. Agreement between methods doesn't show that they're right.", "quantities": [{"quantity": "Mo 3d5/2 binding energy from the Fermi level, in eV", "methods_and_checks": ["Plane-wave PAW DFT in VASP 6.6.1, as the difference of total energies with and without a core hole, corrected on a surface for the hole's periodic images. Each functional takes the same structure, which r²SCAN+rVV10 in our DFT code relaxed, mostly from a learned potential's proposal. Each element's binding energies are tied to one measured line, so the functionals' agreement on their size shows little, and it's their changes between members that test them. The runs have a frozen core, and on our test molecules r²SCAN's 2p shifts of Al, Si, P and S were on average 6 to 7% larger than all-electron PySCF's, by up to 0.6 eV, and some metals' were off by as large a share or more. A small shift whose initial- and final-state parts nearly cancel can be off by a larger one. A member with unlike atoms of an element gives the sort that its note names. Unless the quantity names an element, that atom can be of another element from one member to the next, as the one that binds comes first. Outside metals each face has its own zero, its vacuum level, so a change of binding energy between faces includes that of their potentials, and spectra wouldn't show it as it stands. Members can differ in their site and coverage, and their own records have the known errors."], "members": [{"member": "bare Cu(111)", "note": "3d5/2 of Mo in MoCl5, bonded to 5 Cl, and to 3 Cu of the surface; its own record has a doubt; its sort is unchecked against measurements", "r²SCAN": 228.62, "RPBE": 228.46, "PBEsol": 228.41}, {"member": "bare Co(0001)", "note": "3d5/2 of Mo in MoCl5, bonded to 5 Cl, and to 4 Co of the surface; its own record has a doubt; its sort is unchecked against measurements", "r²SCAN": 228.23, "RPBE": 228.31, "PBEsol": 228.37}, {"member": "bare Ru(0001)", "note": "3d5/2 of Mo in MoCl5, bonded to 5 Cl, and to 3 Ru of the surface; its own record has a doubt; its sort is unchecked against measurements", "r²SCAN": 228.5, "RPBE": 228.34, "PBEsol": 228.33}, {"member": "Ru(0001), with a quarter layer of O in hcp hollows (2×2)", "note": "3d5/2 of Mo in MoCl5, bonded to 5 Cl, and to O of the surface; its own record has a doubt; its sort is unchecked against measurements", "r²SCAN": 228.67, "RPBE": 228.63, "PBEsol": 228.64}, {"member": "bare Mo(110)", "note": "3d5/2 of Mo in MoCl5, bonded to 5 Cl, and to 2 Mo of the surface; its own record has a doubt; its sort is unchecked against measurements", "r²SCAN": 227.97, "RPBE": 227.99, "PBEsol": 228.01}, {"member": "Mo(110), with half a layer of O in threefold hollows (2×1)", "note": "3d5/2 of Mo in MoCl5, bonded to 5 Cl; its own record has a doubt; its sort is unchecked against measurements", "r²SCAN": 228.98, "RPBE": 228.97, "PBEsol": 228.96}, {"member": "bare W(110)", "note": "3d5/2 of Mo in MoCl5, bonded to 5 Cl, and to 2 W of the surface; its own record has a doubt; its sort is unchecked against measurements", "r²SCAN": 227.95, "RPBE": 227.91, "PBEsol": 227.93}, {"member": "bare TiN(100)", "note": "3d5/2 of Mo in MoCl5, bonded to 5 Cl, and to N of the surface; its own record has a doubt; its sort is unchecked against measurements", "r²SCAN": 228.66, "RPBE": 228.47, "PBEsol": 228.48}, {"member": "TiN(111), with a full layer of O in the places of the next N, and H on one O in three", "note": "3d5/2 of Mo in MoCl5, bonded to H and 5 Cl, and to Ti of the surface; its own record has a doubt; its sort is unchecked against measurements", "r²SCAN": 228.58, "RPBE": 228.61, "PBEsol": 228.62}], "agreement": {"margin": 0.1, "all methods": {"on_each_member's_sign": {"agree": 9, "disagree": 0}, "on_each_pair's_order": {"agree": 25, "disagree": 0, "too_close_to_tell": 11}}, "RPBE against r²SCAN": {"on_each_member's_sign": {"agree": 9, "disagree": 0}, "on_each_pair's_order": {"agree": 27, "disagree": 0, "too_close_to_tell": 9}, "mean_difference": -0.0522, "mean_absolute_difference_as_percent_of_the_mean_size": 0.0, "mean_absolute_difference_in_changes_between_members_as_percent_of_their_mean_size": 28.3}, "PBEsol against r²SCAN": {"on_each_member's_sign": {"agree": 9, "disagree": 0}, "on_each_pair's_order": {"agree": 25, "disagree": 0, "too_close_to_tell": 11}, "mean_difference": -0.0456, "mean_absolute_difference_as_percent_of_the_mean_size": 0.0, "mean_absolute_difference_in_changes_between_members_as_percent_of_their_mean_size": 34.6}}}, {"quantity": "Cl 2p3/2 binding energy from the Fermi level, in eV", "methods_and_checks": ["Plane-wave PAW DFT in VASP 6.6.1, as the difference of total energies with and without a core hole, corrected on a surface for the hole's periodic images. Each functional takes the same structure, which r²SCAN+rVV10 in our DFT code relaxed, mostly from a learned potential's proposal. Each element's binding energies are tied to one measured line, so the functionals' agreement on their size shows little, and it's their changes between members that test them. The runs have a frozen core, and on our test molecules r²SCAN's 2p shifts of Al, Si, P and S were on average 6 to 7% larger than all-electron PySCF's, by up to 0.6 eV, and some metals' were off by as large a share or more. A small shift whose initial- and final-state parts nearly cancel can be off by a larger one. A member with unlike atoms of an element gives the sort that its note names. Unless the quantity names an element, that atom can be of another element from one member to the next, as the one that binds comes first. Outside metals each face has its own zero, its vacuum level, so a change of binding energy between faces includes that of their potentials, and spectra wouldn't show it as it stands. Members can differ in their site and coverage, and their own records have the known errors."], "members": [{"member": "bare Cu(111)", "note": "2p3/2 of Cl in MoCl5, bonded to Mo, and to 2 Cu of the surface; its sort is unchecked against measurements", "r²SCAN": 198.45, "RPBE": 198.52, "PBEsol": 198.55}, {"member": "bare Co(0001)", "note": "2p3/2 of Cl in MoCl5, bonded to Mo, and to 3 Co of the surface; its own record has a doubt; its sort is unchecked against measurements", "r²SCAN": 199.04, "RPBE": 199.0, "PBEsol": 199.02}, {"member": "bare Ru(0001)", "note": "2p3/2 of Cl in MoCl5, bonded to Mo, and to 2 Ru of the surface; its sort is unchecked against measurements", "r²SCAN": 198.81, "RPBE": 198.87, "PBEsol": 198.94}, {"member": "Ru(0001), with a quarter layer of O in hcp hollows (2×2)", "note": "2p3/2 of Cl in MoCl5, bonded to Mo, and to 2 Ru of the surface; its sort is unchecked against measurements", "r²SCAN": 198.64, "RPBE": 198.77, "PBEsol": 198.88}, {"member": "bare Mo(110)", "note": "2p3/2 of Cl in MoCl5, bonded to Mo, and to 3 Mo of the surface; its own record has a doubt; its sort is unchecked against measurements", "r²SCAN": 199.44, "RPBE": 199.48, "PBEsol": 199.54}, {"member": "Mo(110), with half a layer of O in threefold hollows (2×1)", "note": "2p3/2 of Cl in MoCl5, bonded to Mo, and to 2 Mo of the surface; its own record has a doubt; its sort is unchecked against measurements", "r²SCAN": 199.01, "RPBE": 199.03, "PBEsol": 199.1}, {"member": "bare W(110)", "note": "2p3/2 of Cl in MoCl5, bonded to Mo, and to 3 W of the surface; its sort is unchecked against measurements", "r²SCAN": 199.56, "RPBE": 199.56, "PBEsol": 199.61}, {"member": "bare TiN(100)", "note": "2p3/2 of Cl in MoCl5, bonded to Mo, and to Ti of the surface; its sort is unchecked against measurements", "r²SCAN": 198.85, "RPBE": 198.83, "PBEsol": 198.83}, {"member": "TiN(111), with a full layer of O in the places of the next N, and H on one O in three", "note": "2p3/2 of Cl in MoCl5, bonded to Mo, and to Ti of the surface; its own record has a doubt; its sort is unchecked against measurements", "r²SCAN": 198.32, "RPBE": 198.33, "PBEsol": 198.42}], "agreement": {"margin": 0.1, "all methods": {"on_each_member's_sign": {"agree": 9, "disagree": 0}, "on_each_pair's_order": {"agree": 30, "disagree": 0, "too_close_to_tell": 6}}, "RPBE against r²SCAN": {"on_each_member's_sign": {"agree": 9, "disagree": 0}, "on_each_pair's_order": {"agree": 31, "disagree": 0, "too_close_to_tell": 5}, "mean_difference": 0.03, "mean_absolute_difference_as_percent_of_the_mean_size": 0.0, "mean_absolute_difference_in_changes_between_members_as_percent_of_their_mean_size": 12.3}, "PBEsol against r²SCAN": {"on_each_member's_sign": {"agree": 9, "disagree": 0}, "on_each_pair's_order": {"agree": 30, "disagree": 0, "too_close_to_tell": 6}, "mean_difference": 0.0856, "mean_absolute_difference_as_percent_of_the_mean_size": 0.0, "mean_absolute_difference_in_changes_between_members_as_percent_of_their_mean_size": 17.9}}}, {"quantity": "shift from the substrate's own line, of a surface atom that the species has changed, in eV", "methods_and_checks": ["Plane-wave PAW DFT in VASP 6.6.1, as the difference of total energies with and without a core hole, corrected on a surface for the hole's periodic images. Each functional takes the same structure, which r²SCAN+rVV10 in our DFT code relaxed, mostly from a learned potential's proposal. Each element's binding energies are tied to one measured line, so the functionals' agreement on their size shows little, and it's their changes between members that test them. The runs have a frozen core, and on our test molecules r²SCAN's 2p shifts of Al, Si, P and S were on average 6 to 7% larger than all-electron PySCF's, by up to 0.6 eV, and some metals' were off by as large a share or more. A small shift whose initial- and final-state parts nearly cancel can be off by a larger one. A member with unlike atoms of an element gives the sort that its note names. Unless the quantity names an element, that atom can be of another element from one member to the next, as the one that binds comes first. Outside metals each face has its own zero, its vacuum level, so a change of binding energy between faces includes that of their potentials, and spectra wouldn't show it as it stands. Members can differ in their site and coverage, and their own records have the known errors."], "members": [{"member": "bare Cu(111)", "note": "2p3/2 of surface Cu bonded to 9 Cu, and to Cl and Mo of the species; its sort is unchecked against measurements", "r²SCAN": -0.08, "RPBE": -0.08, "PBEsol": -0.07}, {"member": "bare Co(0001)", "note": "2p3/2 of surface Co bonded to 9 Co, and to Cl and Mo of the species; its own record has a doubt; its sort is unchecked against measurements", "r²SCAN": -0.2, "RPBE": -0.18, "PBEsol": -0.17}, {"member": "bare Ru(0001)", "note": "3d5/2 of surface Ru bonded to 9 Ru, and to Cl and Mo of the species; its sort is unchecked against measurements", "r²SCAN": -0.22, "RPBE": -0.2, "PBEsol": -0.17}, {"member": "Ru(0001), with a quarter layer of O in hcp hollows (2×2)", "note": "3d5/2 of surface Ru bonded to 9 Ru, and to Cl of the species; its sort is unchecked against measurements", "r²SCAN": -0.32, "RPBE": -0.29, "PBEsol": -0.27}, {"member": "bare Mo(110)", "note": "3d5/2 of surface Mo bonded to 10 Mo, and to Cl of the species; its own record has a doubt; its sort is unchecked against measurements", "r²SCAN": -0.18, "RPBE": -0.19, "PBEsol": -0.18}, {"member": "Mo(110), with half a layer of O in threefold hollows (2×1)", "note": "3d5/2 of surface Mo bonded to O and 10 Mo, and to Cl of the species; its own record has a doubt; its sort is unchecked against measurements", "r²SCAN": 0.25, "RPBE": 0.2, "PBEsol": 0.21}, {"member": "bare W(110)", "note": "4f7/2 of surface W bonded to 10 W, and to Cl of the species; its sort is unchecked against measurements", "r²SCAN": -0.16, "RPBE": -0.16, "PBEsol": -0.14}, {"member": "amorphous SiO₂ with 4.1 OH per nm²", "note": "1s of surface O bonded to H and Si, and to Mo of the species; its sort is unchecked against measurements", "r²SCAN": 0.57, "HSE06": 0.65}, {"member": "α-cristobalite SiO₂(101) with 4.9 single silanols per nm²", "note": "1s of surface O bonded to H and Si, and to Mo of the species; its sort is unchecked against measurements", "r²SCAN": 1.25, "HSE06": 1.29}, {"member": "α-cristobalite SiO₂(101) with 2.4 OSiMe₃ and 2.4 OH per nm²", "note": "1s of surface O bonded to H and Si, and to Mo of the species; its sort is unchecked against measurements", "r²SCAN": 1.39, "HSE06": 1.45, "PBEsol": 1.29}], "agreement": {"margin": 0.1, "all methods": {"on_each_member's_sign": {"agree": 9, "disagree": 0, "too_close_to_tell": 1}, "on_each_pair's_order": {"agree": 18, "disagree": 0, "too_close_to_tell": 13}}, "PBEsol against r²SCAN": {"on_each_member's_sign": {"agree": 7, "disagree": 0, "too_close_to_tell": 1}, "on_each_pair's_order": {"agree": 15, "disagree": 0, "too_close_to_tell": 13}, "mean_difference": 0.0025, "mean_absolute_difference_as_percent_of_the_mean_size": 10.7, "mean_absolute_difference_in_changes_between_members_as_percent_of_their_mean_size": 10.9}, "RPBE against r²SCAN": {"on_each_member's_sign": {"agree": 6, "disagree": 0, "too_close_to_tell": 1}, "on_each_pair's_order": {"agree": 10, "disagree": 0, "too_close_to_tell": 11}, "mean_difference": 0.00143, "mean_absolute_difference_as_percent_of_the_mean_size": 9.2, "mean_absolute_difference_in_changes_between_members_as_percent_of_their_mean_size": 15.8}, "HSE06 against r²SCAN": {"on_each_member's_sign": {"agree": 3, "disagree": 0}, "on_each_pair's_order": {"agree": 3, "disagree": 0}, "mean_difference": 0.06, "mean_absolute_difference_as_percent_of_the_mean_size": 5.6, "mean_absolute_difference_in_changes_between_members_as_percent_of_their_mean_size": 4.9}}}, {"quantity": "Mo 3d5/2 binding energy from the clean face's vacuum level, in eV", "methods_and_checks": ["Plane-wave PAW DFT in VASP 6.6.1, as the difference of total energies with and without a core hole, corrected on a surface for the hole's periodic images. Each functional takes the same structure, which r²SCAN+rVV10 in our DFT code relaxed, mostly from a learned potential's proposal. Each element's binding energies are tied to one measured line, so the functionals' agreement on their size shows little, and it's their changes between members that test them. The runs have a frozen core, and on our test molecules r²SCAN's 2p shifts of Al, Si, P and S were on average 6 to 7% larger than all-electron PySCF's, by up to 0.6 eV, and some metals' were off by as large a share or more. A small shift whose initial- and final-state parts nearly cancel can be off by a larger one. A member with unlike atoms of an element gives the sort that its note names. Unless the quantity names an element, that atom can be of another element from one member to the next, as the one that binds comes first. Outside metals each face has its own zero, its vacuum level, so a change of binding energy between faces includes that of their potentials, and spectra wouldn't show it as it stands. Members can differ in their site and coverage, and their own records have the known errors."], "members": [{"member": "amorphous SiO₂ with 4.1 OH per nm²", "note": "3d5/2 of Mo in MoCl5, bonded to 5 Cl, and to O of the surface; its own record has a doubt; its sort is unchecked against measurements", "r²SCAN": 238.51, "HSE06": 239.26}, {"member": "α-cristobalite SiO₂(101) with 4.9 single silanols per nm²", "note": "3d5/2 of Mo in MoCl5, bonded to 5 Cl, and to O of the surface; its own record has a doubt; its sort is unchecked against measurements", "r²SCAN": 238.26, "HSE06": 239.01}, {"member": "α-cristobalite SiO₂(101) with 2.4 OSiMe₃ and 2.4 OH per nm²", "note": "3d5/2 of Mo in MoCl5, bonded to 5 Cl, and to O of the surface; its own record has a doubt; its sort is unchecked against measurements. Its energy was slow to settle, probably as electrons drifted into a level that the hole pulls down, so every functional's value may include some or all of that transfer.", "r²SCAN": 237.3, "HSE06": 238.05, "PBEsol": 236.74}], "agreement": {"margin": 0.1, "all methods": {"on_each_member's_sign": {"agree": 3, "disagree": 0}, "on_each_pair's_order": {"agree": 3, "disagree": 0}}, "HSE06 against r²SCAN": {"on_each_member's_sign": {"agree": 3, "disagree": 0}, "on_each_pair's_order": {"agree": 3, "disagree": 0}, "mean_difference": 0.75, "mean_absolute_difference_as_percent_of_the_mean_size": 0.3, "mean_absolute_difference_in_changes_between_members_as_percent_of_their_mean_size": 0.0}}}, {"quantity": "Cl 2p3/2 binding energy from the clean face's vacuum level, in eV", "methods_and_checks": ["Plane-wave PAW DFT in VASP 6.6.1, as the difference of total energies with and without a core hole, corrected on a surface for the hole's periodic images. Each functional takes the same structure, which r²SCAN+rVV10 in our DFT code relaxed, mostly from a learned potential's proposal. Each element's binding energies are tied to one measured line, so the functionals' agreement on their size shows little, and it's their changes between members that test them. The runs have a frozen core, and on our test molecules r²SCAN's 2p shifts of Al, Si, P and S were on average 6 to 7% larger than all-electron PySCF's, by up to 0.6 eV, and some metals' were off by as large a share or more. A small shift whose initial- and final-state parts nearly cancel can be off by a larger one. A member with unlike atoms of an element gives the sort that its note names. Unless the quantity names an element, that atom can be of another element from one member to the next, as the one that binds comes first. Outside metals each face has its own zero, its vacuum level, so a change of binding energy between faces includes that of their potentials, and spectra wouldn't show it as it stands. Members can differ in their site and coverage, and their own records have the known errors."], "members": [{"member": "amorphous SiO₂ with 4.1 OH per nm²", "note": "2p3/2 of Cl in MoCl5, bonded to Mo; its sort is unchecked against measurements", "r²SCAN": 204.9, "HSE06": 204.94}, {"member": "α-cristobalite SiO₂(101) with 4.9 single silanols per nm²", "note": "2p3/2 of Cl in MoCl5, bonded to Mo; the mean of 4 at 204.51 and 1 at 205.21 in r²SCAN; its sort is unchecked against measurements", "r²SCAN": 204.65, "HSE06": 204.69}, {"member": "α-cristobalite SiO₂(101) with 2.4 OSiMe₃ and 2.4 OH per nm²", "note": "2p3/2 of Cl in MoCl5, bonded to Mo; the mean of 2 at 203.72 and 3 at 204.28 in r²SCAN; its own record has a doubt; its sort is unchecked against measurements. At least one line's energy was slow to settle, probably as electrons drifted into a level that the hole pulls down, so every functional's value may include some or all of that transfer.", "r²SCAN": 204.06, "HSE06": 204.12, "PBEsol": 204.02}], "agreement": {"margin": 0.1, "all methods": {"on_each_member's_sign": {"agree": 3, "disagree": 0}, "on_each_pair's_order": {"agree": 3, "disagree": 0}}, "HSE06 against r²SCAN": {"on_each_member's_sign": {"agree": 3, "disagree": 0}, "on_each_pair's_order": {"agree": 3, "disagree": 0}, "mean_difference": 0.0467, "mean_absolute_difference_as_percent_of_the_mean_size": 0.0, "mean_absolute_difference_in_changes_between_members_as_percent_of_their_mean_size": 2.4}}}]}